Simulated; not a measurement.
{"property": "binding of a point defect to a dislocation", "host": "C", "host_structure": "diamond-cubic", "dislocation": "Lomer edge dislocation", "burgers_vector": "1/2⟨110⟩, 2.52 Å long", "line": "⟨110⟩", "glide_plane": "{001}", "form": "5/7 ring (rings as seen along the line)", "defect": "Sn in place of C", "series": ["Substitutes for C, and its vacancy, at the Lomer edge dislocation in diamond, by defect", "Sn in place of C at the dislocations of diamond, by dislocation", "Substitutional Sn at the Lomer edge dislocation in diamond-cubic elements, by host"], "definition": "The defect's energy in the perfect crystal less that at its best place found at the core, each over the same cell without it, so that a positive value means attraction. The defect is defined by the atoms added and removed, and may take any shape. The main value has the Fermi level at the middle of each method's own gap, and on each side the charge that HSE06 makes stable there, among those found. The cores' own bands keep their filling.", "cell": "A periodic cell of 560 atoms, 10.1 Å long along the line, has two straight dislocations of opposite sign. Each lies 12 Å from the nearest other, and the cell was strained to cancel its mean stress, except along the line. One dislocation takes the defect.", "method": "Plane-wave PAW DFT in our DFT code, at 0 K, with no vibrations or spin–orbit coupling. Every run has a cutoff of 330 eV (the middle of its fade, and below the program's default for many elements) and Gaussian smearing of 0.01 eV. r²SCAN relaxed the structures, at its own lattice. The values in HSE06 and a dielectric-dependent r²SCAN hybrid (17.3% exact exchange, which is 1/ε∞ in r²SCAN) are single points on those. Each supercell's energy follows our DFT code's search for lower electronic states, magnetic ones included. The reference is a perfect supercell of 576 atoms with the same length along the line. Forces are under 0.02 eV/Å, at the k-point (¼, ¼, ¼). Charged cells have Kumagai and Oba's correction, with r²SCAN's static permittivity (a mean of 5.8), and the two cells are aligned by the potential at the atoms farthest from the cores. A charge counts only where our own test finds its carriers bound to the defect, and not spread through the cell or along a core. A carrier that only a hybrid's own relaxation would trap is missed.", "search": "At the core the learned potential PET-MAD made 57 relaxations, from unlike sites and from random leaps. At each charge of the main search another learned potential relaxed 37 starts. DFT relaxed 4 structures: the lowest of those and some sites picked for their strain or bonding, and at other charges its own lowest. The perfect crystal was searched likewise, with 2 in DFT.", "known_errors": "This kind of calculation missed its small check against measurements. In Si, r²SCAN binds neutral O 44% and neutral B 90% more strongly than measured, and neutral Au 53% more weakly, though measurements average over sites. A weaker check of sites, mostly against images of nitride alloys, passed with 9 of 10: in eight cases in GaN, AlN and diamond (four from one experiment) r²SCAN puts the solute on the observed side of the core, as its size alone would, and in GaN it picks the dislocation that gathers more Al, but not the one that gathers more Mg. Binding energies in other hosts, and the charge levels, are unchecked. In 15 repeats, a cell with 1.8 times the atoms changed r²SCAN's binding by 0.025 eV (3%) on average, and by up to 0.08 eV (20%) for a charged dopant in GaAs. In 5, a longer line changed it by 0.016 eV (1%) on average. In 29 random cases, two searches from different seeds, one twice as wide and neither with exchanges of atoms, gave main values within 0.05 eV in 25. For a vacancy and an interstitial in SiC they differed by 0.6 and 0.7 eV (19 and 66%). In 6 cases the energy at some charge differed by over 0.1 eV, so the other charges and the levels are less sure. On 67 bindings in 14 semiconductors, r²SCAN in VASP differed by 0.024 eV (2%) on average, and at most by 0.18 eV (43%), for Cu in InP. That leaves out five in which VASP ended in another spin state, and those in which it gave no value. In 58 tests of r²SCAN, PBEsol and RPBE on small cells, these settings gave forces within 0.5% of those at 600 eV with the default cores.", "doubts": ["Some of these results are doubtful; see the notes after them."], "charge": {"at_the_core": 0, "in_the_perfect_crystal": 0}, "binding_energy_eV": {"r²SCAN": 8.83, "HSE06": 8.79, "dielectric-dependent r²SCAN hybrid": 8.93}, "agreement": "All find attraction. They span 0.14 eV, or 2% of their mean size.", "by_charge": {"+1": {"r²SCAN at the core": "4 C at 2.00–2.03 Å, 1.0 μB, but not stable while the clean core is neutral, so the core itself may hold these carriers", "r²SCAN in the perfect crystal": "leaves holes in a band"}, "0": {"r²SCAN at the core": "4 C at 1.99–2.01 Å, 0.0 μB", "r²SCAN in the perfect crystal": "4 C at 1.88 Å, 0.0 μB", "binding_eV": {"r²SCAN": 8.83, "HSE06": 8.79}}}, "charge_levels": {"about": "Transitions between the charges that count, in eV above the perfect crystal's valence edge, so with no shallow, hydrogen-like ones. HSE06 has only the charges that r²SCAN makes stable in or near its gap, at the core or in the crystal. The core's are given only within the window in which the clean core stays neutral, as judged by the clean array's bands and by opening a bond to trap two carriers.", "r²SCAN": {"crystal's_gap": 4.38, "in_the_perfect_crystal": "none found", "window": [0.05, 3.5], "at_the_core": "none found", "binding_eV_with_the_Fermi_level_at_the_window's_ends": [8.83, 8.83]}, "HSE06": {"crystal's_gap": 5.29, "in_the_perfect_crystal": "none found", "window": [0.03, 4.49], "at_the_core": "none found", "binding_eV_with_the_Fermi_level_at_the_window's_ends": [8.79, 8.79]}}, "by_place": {"about": "r²SCAN's binding at each unlike place that it relaxed, with the charge 0 there and in the perfect crystal. ", "columns": ["x from the core's middle (Å)", "y", "the clean site's volume (% over the crystal's)", "nearest atoms", "binding (eV)"], "rows": [[0.0, -1.3, 29.4, "4 C at 1.99–2.01 Å", 8.83], [6.4, -4.4, 0.6, "4 C at 1.89 Å", 0.34, "between the dislocations"], [0.0, 3.3, -14.0, "4 C at 1.82–1.85 Å", -6.77]]}, "structures_in_r²SCAN": {"about": "Of the main states. Atoms are given in Å from the guest, with z along the line, and at the core y normal to {001}. The crystal's nearest neighbours are 1.54 Å apart. A Löwdin charge depends on its basis, and suits only a comparison of the two places.", "clean_core": {"period_ang": 2.52, "in_5.03_ang_of_line": {"rings_of_3_4_5_or_7_atoms": {"5": 4, "7": 4}, "atoms_without_their_four_usual_neighbours": {}}, "shortest_and_longest_bonds_ang": {"C–C": [1.44, 1.79]}, "least_and_greatest_bond_angle_deg": [98, 129]}, "at_the_core": {"ang_from_the_core's_middle": 1.3, "side": "away from the extra half-plane (stretched)", "clean_site's_Voronoi_volume_percent_over_the_crystal's": 29.4, "clean_site's_neighbours": {"C": 4}, "electron's_potential_energy_at_the_clean_site_over_the_far_atoms'_eV": -0.71, "nearest_atoms": "4 C at 1.99–2.01 Å", "ang_off_its_site": 0.27, "host_atoms_that_moved_over_0.3_bonds": 0, "Lowdin_charge_e": 1.22, "moment_added_to_the_cell_muB": 0.0, "atoms": ["Sn 0.00 0.00 0.00", "C 0.00 -1.38 1.44", "C 0.00 -1.38 -1.44", "C -1.86 0.77 0.00", "C 1.86 0.77 0.00", "C 0.00 -0.34 2.57", "C 0.00 -0.34 -2.57", "C 1.87 1.57 1.28", "C -1.87 1.57 1.28", "C -1.87 1.57 -1.28", "C 1.87 1.57 -1.28"]}, "in_the_perfect_crystal": {"nearest_atoms": "4 C at 1.88 Å", "ang_off_its_site": 0.01, "host_atoms_that_moved_over_0.3_bonds": 0, "Lowdin_charge_e": 1.38, "moment_added_to_the_cell_muB": 0.0, "relaxation_volume_from_the_cell's_pressure_ang3": 17.1, "atoms": ["Sn 0.00 0.00 0.00", "C 0.90 -0.63 1.53", "C 0.90 -0.63 -1.53", "C 0.01 1.88 0.00", "C -1.77 -0.63 0.00", "C 0.03 -0.02 2.59", "C 0.03 -0.02 -2.59", "C -2.26 -0.02 1.28", "C -2.26 -0.02 -1.28", "C -0.74 2.14 1.28", "C -0.74 2.14 -1.28", "C 1.49 2.14 0.00", "C -1.52 -2.12 0.00", "C 2.25 -0.02 1.32", "C 2.25 -0.02 -1.32", "C 0.77 -2.12 1.32", "C 0.77 -2.12 -1.32"]}}, "notes_on_the_results": {"doubts": ["So whatever happens over about 5 Å from a core may owe more to the cell than to a lone dislocation."]}, "run_times": ["r²SCAN relaxation of the host alone in the dipole's cell, with a search for lower electronic states, in our DFT code (560 atoms): 339 s on 8 vCPUs (AMD EPYC).", "a search of a defect's sites and shapes, with the learned potential PET-MAD, 2 runs (560 to 576 atoms): 430 to 571 s each on 16 vCPUs (AMD EPYC).", "r²SCAN relaxation of the defect in the dipole's cell, with a search for lower electronic states, in our DFT code, 4 runs (560 atoms): 14 to 28 s each on one H100.", "relaxations with a learned potential, and not DFT, 8 runs (560 to 576 atoms): 8 to 16 s each on one shared H100.", "HSE06 single point of the defect in the dipole's cell, with a search for lower electronic states, in our DFT code, 2 runs (560 atoms): 22 to 24 s each on one H100.", "HSE06 single point of the host alone in the dipole's cell, with a search for lower electronic states, in our DFT code (560 atoms): 21 s on one H200.", "r²SCAN relaxation of carriers that the clean core traps, in the dipole's cell, with a search for lower electronic states, in our DFT code, 2 runs (560 atoms): 445 to 2,390 s each on 8 vCPUs (AMD EPYC).", "dielectric-dependent r²SCAN hybrid single point of the defect in the dipole's cell, with a search for lower electronic states, in our DFT code (560 atoms): 27 s on one H100.", "dielectric-dependent r²SCAN hybrid single point of the host alone in the dipole's cell, with a search for lower electronic states, in our DFT code (560 atoms): 33 s on one H200.", "r²SCAN relaxation of the host alone in the perfect supercell, with a search for lower electronic states, in our DFT code (576 atoms): 261 s on 8 vCPUs (AMD EPYC).", "r²SCAN relaxation of the defect in the perfect supercell, with a search for lower electronic states, in our DFT code, 2 runs (576 atoms): 289 to 456 s each on 8 vCPUs (AMD EPYC).", "HSE06 single point of the defect in the perfect supercell, with a search for lower electronic states, in our DFT code (576 atoms): 25 s on one H100.", "HSE06 single point of the host alone in the perfect supercell, with a search for lower electronic states, in our DFT code (576 atoms): 25 s on one H200.", "dielectric-dependent r²SCAN hybrid single point of the defect in the perfect supercell, with a search for lower electronic states, in our DFT code (576 atoms): 28 s on one H200.", "dielectric-dependent r²SCAN hybrid single point of the host alone in the perfect supercell, with a search for lower electronic states, in our DFT code (576 atoms): 42 s on one H200."]}